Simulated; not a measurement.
{"formula": "KAsSeS", "space_group": "Cc", "property": "refractive index and optical absorption", "method": {"name": "r²SCAN+rVV10 by independent particles, moved to HSE06's gap, without excitons, local fields, phonons or spin–orbit coupling", "program": "dft", "known_error": "In our tests on 54 crystals with direct gaps over 1.2 eV, it missed the refractive index measured below the gap by 3% on average, while Abbe numbers were about a quarter too high, and absorption near the edge was often only half the measured."}, "notes": ["The onsets share the error of HSE06's gap. In our tests on 150 semiconductors to which it gave 1 to 4 eV, HSE06 missed the measured gap by 0.3 eV on average, and was up to about 1 eV too narrow in ionic ones.", "Coordinates of k are in the reciprocal axes of the conventional cell.", "The remaining notes are on the crystal's structure and ground state.", "The gap in r²SCAN+rVV10 is typically 20 to 30% too narrow, by our tests."], "caution": "The crystal's structure or ground state is in some doubt; see the notes after the results.", "values": {"refractive_index_at_long_wavelengths": 2.36, "electronic_permittivity": 5.56, "refractive_index_at_589_nm": 2.66, "refractive_index_at_589_nm_by_polarisation": {"along a": 2.45, "along b": 2.54, "perpendicular to the ab plane": 2.95}, "birefringence_at_long_wavelengths": 0.295, "birefringence_at_589_nm": 0.505, "abbe_number": null, "onset_of_direct_absorption_at_1_per_μm_eV": 2.29, "onset_above_band_gap_eV": 0.01, "onset_of_direct_absorption_at_10_per_μm_eV": 2.67, "direct_absorption_at_589_nm_per_μm": 0, "efficiency_of_an_ideal_solar_cell_0.5_μm_thick_by_direct_absorption_percent": 16.1}, "structure": {"cell": {"a": 12.925, "b": 6.184, "c": 6.066, "beta": 106.03}, "sites": [["K", "4a", 0, 0.2374, 0], ["As", "4a", 0.2282, 0.2895, 0.651], ["Se", "4a", 0.2709, 0.3328, 0.0742], ["S", "4a", 0.0555, 0.2649, 0.5334]], "relaxed_in": "r²SCAN+rVV10", "starting_structure": "a calculated one, made by putting other elements into a structure from the Materials Project or the Crystallography Open Database and relaxing it with the learned potential PET-OMat"}, "ground_state": {"method": "r²SCAN+rVV10", "program": "dft", "energy_above_hull_meV_per_atom": 7, "magnetic_order": "none"}, "notes_on_the_results": {"notes": ["Every transition is moved up by 0.52 eV, which makes the least direct gap 2.27 eV, as in HSE06. That is also its band gap.", "The transition across r²SCAN+rVV10's least direct gap, at the zone-boundary point k = (0.5, 0.5, 0), is weak: its Kane energy 2|p|²/m is 0.28 eV, as a mean over polarisations. The first transition at that point whose mean Kane energy is 1 eV or more lies 2.11 eV higher.", "Some polarisation reaches 1 per μm at 2.27 eV, and at 2.49 eV all of them do, a spread of 0.21 eV. The first polarisation lies at 9° from c and the last at 40° from a, 75° apart.", "Up to 9 eV, the mean ε₂, smoothed by 0.1 eV, has peaks of 4.9 at 3.9 eV, 6.9 at 5.2 eV and 6.4 at 7.9 eV.", "The mean index rises by 0.4328 from 656 to 486 nm, for an Abbe number of 3.8, which doesn't count, since the crystal absorbs at or near those wavelengths.", "Sunlight (AM1.5G) offers 9.4 mA/cm² above the band gap of 2.27 eV, of which a film 500 nm thick on a mirror, with no reflection at its front, absorbs 8.8. With only the radiative loss of a perfect absorber with that gap, a film's efficiency would be 16.1%.", "The remaining notes are on the crystal's structure and ground state.", "The crystal's relaxation moved far from the starting structure."]}, "run_times": {"this_property": ["HSE06 single point with band energies (8 atoms, 48 k-points, bands at 4 k-points): 37 s on 16 vCPUs (Intel Xeon).", "r²SCAN+rVV10 single point with independent-particle optics (8 atoms, 75 k-points, 88 bands, k·p interpolation between the k-points): 62 s on 4 vCPUs (Intel Xeon).", "r²SCAN+rVV10 single point with independent-particle optics (8 atoms, 75 k-points, 1 k-point for the optics, 16 empty bands): 51 s on 4 vCPUs (Intel Xeon).", "Together these used 17 vCPU-minutes."]}}